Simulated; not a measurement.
{"formula": "Nb2NiIr", "space_group": "P4/mmm", "property": "optical response and colour of a metal", "method": {"name": "r²SCAN", "program": "dft", "known_error": "In our tests on 21 metals, its reflectance near 633 nm missed the measured one by 4 percentage points in the median, but by 19 to 28 in copper, TiN and AuAl₂, and in an earlier test by 38 in VN."}, "notes": ["The spectrum is that of independent particles, without local fields or spin–orbit coupling. The free electrons' damping isn't calculated, but taken as 0.1 eV. The transitions between bands are smeared by 0.1 eV, and their lifetimes, which would smooth peaks and dips, are left out.", "A reflectance is a flat surface's at normal incidence, and the colour is that of its mirror reflection in daylight. They and ε are means over polarisations. The film is free-standing and has that mean ε, and the sunlight is AM1.5G. The sphere is far smaller than the wavelength, and a value for a range is a mean over photon energy.", "The lowest plasmon is taken as the first energy at which ε₁ rises through zero with an ε₂ under 2, or under 5 if that zero is sharp. The strongest peak of energy loss can lie far higher. Over 8 eV ε₁ often grazes zero, so the plasmon can be many eV wide, and another zero could have counted. Its energy hasn't been tested against measurement."], "values": {"unscreened_plasma_energy_of_free_electrons_eV": 6.58, "least_unscreened_plasma_energy_over_polarisations_eV": 6.52, "polarisation_of_plasmon_and_onset": "none, as they are those of the mean ε", "lowest_plasmon_eV": 13.74, "interband_onset_eV": null, "reflectance_percent": {"450 nm": 62, "550 nm": 66, "633 nm": 64, "650 nm": 64}, "permittivity_at_633_nm": {"ε1": -4.5, "ε2": 37}, "interband_ε2": {"0.5 eV": 62, "0.75 eV": 41, "1 eV": 34, "1.25 eV": 33, "1.5 eV": 35, "2 eV": 36, "3 eV": 20, "5 eV": 12}, "plasmonic_quality_−ε1/ε2_at_633_nm": 0.12, "colour_CIELAB": {"L*": 84, "a*": -1, "b*": 3, "C*": 3}, "sunlight_absorbed_by_an_opaque_piece_percent": 34, "daylight_through_a_10_nm_film_percent": 13, "width_of_hyperbolic_range_eV": 0.0, "absorption_of_a_small_sphere_in_water_um2_per_um3": {"400 to 700 nm": 10, "700 to 1350 nm": 4.0}, "mean_interband_ε2_from_800_to_2500_nm": 38}, "structure": {"cell": {"a": 3.922, "c": 3.892}, "sites": [["Nb", "2e", 0, 0.5, 0.5], ["Ni", "1a", 0, 0, 0], ["Ir", "1c", 0.5, 0.5, 0]], "relaxed_in": "r²SCAN", "starting_structure": "a calculated one from the Alexandria database"}, "ground_state": {"method": "r²SCAN", "program": "dft", "energy_above_hull_meV_per_atom": 79, "magnetic_order": "none"}, "notes_on_the_results": {"notes": ["The free electrons' plasma energy is 6.58 eV (6.5 across c and 6.7 along c). The mean ε₁ first rises through zero at 1.46 eV, but with an ε₂ of 36 that is too damped to count as a plasmon. The lowest zero that is sharp, or has little loss, is the plasmon at 13.74 eV.", "The mean ε₂ of the transitions between bands is already over 1 at 0.3 eV, the lowest energy that is looked at, so no onset is given. A clear window, in which it stays under 1 just above the plasmon, is looked for only where the plasmon lies under 5 eV.", "At 633 nm, by axis, ε is −8.9 + 42i across c and 4.1 + 28i along c. Depending on the polarisation, it reflects 68% across c and 57% along c, a contrast of 12 points by the unrounded values.", "The absorption of a small sphere of it in water has no strong, clear peak between 0.5 and 5 eV, but rises to 45 μm² per μm³ by 5 eV. The sphere's plasmon needs ε₁ near −3.5 and a small ε₂.", "From 1.61 eV to 2.15 eV, ε₁ is negative for one polarisation and positive for another, and that is the widest of several such stretches. But to count as hyperbolic it has to be larger in size than ε₂ in both, and no such range is 0.05 eV wide. Within that stretch it comes nearest at 1.91 eV, where ε is −7.2 + 44i across c and 4.3 + 27i along c."]}, "run_times": {"this_property": ["r²SCAN single point with independent-particle optics (4 atoms, 972 k-points, 71 bands, k·p interpolation between the k-points): 39 s on 4 vCPUs (AMD EPYC)."]}}